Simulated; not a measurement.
{"formula": "Ag4SnTe5", "space_group": "I4/m", "property": "band gap", "method": {"name": "HSE06, without phonons or spin–orbit coupling", "program": "dft", "known_error": "In our tests HSE06 closed several narrow gaps, of up to 0.3 eV, and an optical one of 0.75 eV. A zero can also be false where the real crystal has a lower symmetry."}, "notes": ["The calculation keeps the crystal's symmetry, so it could miss a gap that needs orbitals or charges to order, or atoms to pair."], "values": {"band_gap_eV": 0.0, "band_gap_with_spin_orbit_eV": null}, "structure": {"cell": {"a": 9.3, "c": 5.868}, "sites": [["Ag", "8h", 0.2046, 0.3926, 0], ["Sn", "2a", 0, 0, 0], ["Te", "2b", 0, 0, 0.5], ["Te", "8h", 0.0953, 0.693, 0]], "relaxed_in": "r²SCAN+rVV10", "starting_structure": "a calculated one from the Alexandria database"}, "ground_state": {"method": "r²SCAN+rVV10", "program": "dft", "energy_above_hull_meV_per_atom": 37, "band_gap_eV": 0.0, "band_gap_with_spin_orbit_eV": 0.0, "magnetic_order": "none"}, "notes_on_the_results": {"notes": ["HSE06 with spin–orbit coupling wasn't run, since so plain a metal would have no gap with it either."]}, "run_times": {"this_property": ["HSE06 single point with band energies (10 atoms, 81 k-points, bands at 7 k-points): 4.0 min on 16 vCPUs (Intel Xeon).", "HSE06 single point (10 atoms, 81 k-points): 38 s on 16 vCPUs (AMD EPYC).", "Together these used 74 vCPU-minutes."]}}